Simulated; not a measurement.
{"formula": "BaRhSn", "space_group": "P2_13", "property": "optical response and colour of a metal", "method": {"name": "r²SCAN", "program": "dft", "known_error": "In our tests on 21 metals, its reflectance near 633 nm missed the measured one by 4 percentage points in the median, but by 19 to 28 in copper, TiN and AuAl₂, and in an earlier test by 38 in VN."}, "notes": ["The spectrum is that of independent particles, without local fields or spin–orbit coupling. The free electrons' damping isn't calculated, but taken as 0.1 eV. The transitions between bands are smeared by 0.1 eV, and their lifetimes, which would smooth peaks and dips, are left out.", "A reflectance is a flat surface's at normal incidence, and the colour is that of its mirror reflection in daylight. They and ε are means over polarisations. The film is free-standing and has that mean ε, and the sunlight is AM1.5G. The sphere is far smaller than the wavelength, and a value for a range is a mean over photon energy. The dip is the lowest clear local minimum from 390 to 750 nm, and its place is only rough.", "The lowest plasmon is taken as the first energy at which ε₁ rises through zero with an ε₂ under 2, or under 5 if that zero is sharp. The strongest peak of energy loss can lie far higher. Over 8 eV ε₁ often grazes zero, so the plasmon can be many eV wide, and another zero could have counted. Its energy hasn't been tested against measurement."], "structure": {"cell": {"a": 7.11}, "sites": [["Ba", "4a", 0.0863, 0.0863, 0.0863], ["Rh", "4a", 0.8328, 0.8328, 0.8328], ["Sn", "4a", 0.4053, 0.4053, 0.4053]], "relaxed_in": "r²SCAN", "starting_structure": "a calculated one from the Alexandria database"}, "values": {"unscreened_plasma_energy_of_free_electrons_eV": 2.95, "lowest_plasmon_eV": 10.64, "interband_onset_eV": null, "reflectance_percent": {"450 nm": 43, "550 nm": 50, "633 nm": 52, "650 nm": 52}, "permittivity_at_633_nm": {"ε1": -0.35, "ε2": 18}, "dip_in_reflectance": {"wavelength_nm": 400, "reflectance_percent": 34}, "interband_ε2": {"0.5 eV": 28, "0.75 eV": 12, "1 eV": 9.9, "1.25 eV": 15, "1.5 eV": 18, "2 eV": 17, "3 eV": 6.5, "5 eV": 4.5}, "plasmonic_quality_−ε1/ε2_at_633_nm": 0.02, "colour_CIELAB": {"L*": 76, "a*": 0, "b*": 7, "C*": 7}, "sunlight_absorbed_by_an_opaque_piece_percent": 51, "daylight_through_a_10_nm_film_percent": 32, "absorption_of_a_small_sphere_in_water_um2_per_um3": {"400 to 700 nm": 24, "700 to 1350 nm": 6.1}, "mean_interband_ε2_from_800_to_2500_nm": 14}, "ground_state": {"method": "r²SCAN", "program": "dft", "energy_above_hull_meV_per_atom": 31, "magnetic_order": "none"}, "notes_on_the_results": {"notes": ["The mean ε₁ first rises through zero at 0.92 eV, but with an ε₂ of 12 that is too damped to count as a plasmon. The lowest zero that is sharp, or has little loss, is the plasmon at 10.64 eV.", "Up to 8 eV, the mean ε₂ of the transitions between bands has local peaks of 22 at 1.7 eV and 8.6 at 3.5 eV. It is already over 1 at 0.3 eV, the lowest energy that is looked at, so no onset is given. A clear window, in which it stays under 1 just above the plasmon, is looked for only where the plasmon lies under 5 eV.", "Between 0.5 and 5 eV, a small sphere of it in water absorbs with its most prominent peak at 2.96 eV, where its cross-section for each volume is 40 μm² per μm³ and ε is −0.79 + 6.8i. By 5 eV that cross-section has risen further, to 82. The sphere's plasmon needs ε₁ near −3.5 and a small ε₂.", "The remaining notes are on the crystal's structure and ground state.", "The crystal lies 31 meV per atom above another structure of this formula, one from OQMD in space group P2_1/c."]}, "run_times": {"this_property": ["r²SCAN single point with independent-particle optics (12 atoms, 250 k-points, 221 bands, k·p interpolation between the k-points): 2.3 min on 4 vCPUs (Intel Xeon)."]}}